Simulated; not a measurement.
{"step": "Sc(N(CH3)2)* → Sc* + N(CH3)2*", "face": "Al₃Sc(111)", "about": "Part of a network of reactions for the thermal atomic layer deposition of Al3Sc on itself. The slab was cut from the crystal at rev-vdW-DF2's lattice (a = 4.094 Å), and is 7.3 Å thick, with its lowest 50% of atoms held and Al and Sc outermost. In rev-vdW-DF2 it had the lowest surface energy of 9 endings of 5 low-index faces that aren't polar, each in its smallest cell, at chemical potentials midway between those of the film's equilibria with its two neighbouring solids. In rev-vdW-DF2's tests of this slab with Cl, CO and an adatom, a finer k-mesh than the energies' moved an energy of adsorption by up to 0.03 eV (2.3%), a wider cell (where the site was the same) by 0.04 eV (2.8%), and more held layers by 0.11 eV (7.6%), where the percentages are of those energies' mean size.", "method": "Plane-wave PAW DFT in our DFT code. rev-vdW-DF2 made the structures and vibrations, from starts that learned potentials proposed, and r²SCAN+rVV10, optB88-vdW and RPBE are single points on those structures. optB88-vdW is close kin to rev-vdW-DF2, so their agreement shows little, and RPBE has no dispersion, so it binds large fragments too weakly. A star marks what is adsorbed. Each fragment is alone in its cell on a clean face, where a film that grows is crowded and rough. Energies are electronic, with no zero-point energy unless they say so. The slab is Al48Sc16, with its lowest 32 atoms held, in a cell of 1.16 nm² by 25 Å, with a dipole correction. Its k-mesh is 2×2 shifted for structures and 3×3 shifted for energies, which are extrapolated from a Gaussian smearing of 0.2 eV. Each energy had a search for lower electronic states. rev-vdW-DF2's also tested for a magnet, and the other methods have spin only where it found one. Wavenumbers are with the slab held still, so by the reduced mass the stretch of a bond to one of its atoms is too low, by up to about half where that atom is much the lighter. Reactants and products are each at their lowest found, and apart, from runs that aren't among those timed here. Atoms count as bonded within 1.22 times the sum of their covalent radii plus 0.1 Å, and hollows of different stacking aren't told apart.", "search": "The learned potential PET-MAD began 18 scans and 40 guesses with the bonds half made, and refined the lowest, which it also tried at 24 other places. Another learned potential climbed from 32 copies of the lowest tops. DFT tried 4 of the lowest paths, and a lower one may exist. Moves between sites and conformers are taken to be faster than the step. One calculator jumped between all these structures, which is the likely cause of any warning on its trajectory's energy.", "known_errors": ["Against 15 barriers of small molecules on Ru, Rh, Ir and NiAl, derived from measurements (three are those of functionals that match molecular beams, one of them RPBE), the mean absolute error was 0.41 eV (46% of the mean size) in rev-vdW-DF2, 0.50 (55%) in r²SCAN+rVV10, 0.35 (39%) in optB88-vdW and 0.16 (18%) in RPBE. On average rev-vdW-DF2 put the 7 from the gas 0.56 eV (77%) too low, the 5 splittings on the surface 0.29 eV (31%) too low and the 3 recombinations 0.28 eV (22%) too high. In rev-vdW-DF2, 29 differences between them of over 0.2 eV (0.87 on average) were 58% off, and 86% had the right sign. So rev-vdW-DF2 missed our pass mark (0.2 eV and 25%, with differences under 50% off and 85% right in sign). RPBE met it. Trends between faces are barely tested. No measured case had a halogen, a precursor or a large ligand, or was on Mo or a silicide.", "In all 26 whole reactions that were checked against tabulated enthalpies (of metal halides, carbonyls and RuO₄), all four methods put the way from the gaseous precursor to the film too far uphill, by a mean 1.6 to 1.9 eV a molecule (47% to 57% of the mean size). Their spread doesn't show this error, and how it's shared among the steps is unknown.", "A random 162 steps were searched again on PET-MAD alone, about three times as hard and from another seed. In rev-vdW-DF2 its top was over 0.1 eV lower (about 14% of a typical barrier) in 24, and that much higher in 11. Only 10 of the lower ones were converged saddles that lead to the products, and those were at most 0.5 eV lower.", "As a test of the program alone, VASP made r²SCAN+rVV10 single points on the same structures for 1099 steps of smaller fragments without spin. Its barriers differed from our DFT code's by a mean 0.004 eV (0.6% of their mean size), and by at most 0.03."], "outcome": "The top is a saddle that was converged on DFT's forces, with a negative curvature along its mode. DFT relaxations from its two sides gave the structures before and after it. Those could stop at 0.05 eV/Å, so either may be a shelf and no true minimum.", "top_above_the_reactants_eV": {"rev-vdW-DF2": 1.26, "r²SCAN+rVV10": 1.46, "optB88-vdW": 1.25, "RPBE": 1.22, "range": "0.24 eV, 18% of their mean size (0.21 eV without RPBE)"}, "reaction_energy_eV": {"rev-vdW-DF2": 0.91, "r²SCAN+rVV10": 1.03, "optB88-vdW": 0.91, "RPBE": 0.93, "range": "0.12 eV, 13% of their mean size (0.12 eV without RPBE)", "signs": "agree"}, "rates": {"about": "By transition-state theory, at kT/h over the highest in free energy of the top and the two sides, with no tunnelling, diffusion or count of equivalent paths. Where two fragments meet, a constant is per site, and is to be multiplied by both coverages. The adsorbate's atoms vibrate harmonically on a rigid slab, with imaginary modes and those under 50 cm⁻¹ raised to that, which understates the entropy of what is loosely bound.", "°C": [200, 300, 400], "forward": {"rev-vdW-DF2_zero_point_change_to_the_top_eV": 0.0, "rev-vdW-DF2_prefactor_over_the_top_at_300_°C_per_s": "1.3e+13", "log10_rate_constant_per_s": {"rev-vdW-DF2": [-0.3, 2.1, 3.7], "r²SCAN+rVV10": [-2.4, 0.3, 2.3], "optB88-vdW": [-0.2, 2.1, 3.8], "RPBE": [0.2, 2.5, 4.1], "range": [2.6, 2.2, 1.8], "range_without_RPBE": [2.2, 1.8, 1.5]}}, "backward": {"rev-vdW-DF2_zero_point_change_to_the_top_eV": -0.03, "rev-vdW-DF2_prefactor_over_the_top_at_300_°C_per_s": "8.2e+12", "log10_rate_constant_per_s": {"rev-vdW-DF2": [9.5, 10.1, 10.5], "r²SCAN+rVV10": [8.6, 9.4, 9.9], "optB88-vdW": [9.5, 10.1, 10.6], "RPBE": [10.2, 10.7, 11.0], "range": [1.6, 1.3, 1.1], "range_without_RPBE": [0.9, 0.7, 0.7]}}}, "in_rev-vdW-DF2": {"apart": {"Sc(N(CH3)2)*": "Sc to 3 Al and 1 Sc; N to 1 Sc", "Sc*": "Sc to 3 Al", "N(CH3)2*": "N to 1 Al and 1 Sc"}, "along_the_path": {"before": {"eV_against_the_top_on_the_structures_mesh": -1.22, "parting_Sc1–N6_Å": 2.13, "bonded": "Sc to 3 Al and 1 Sc; N to 1 Sc"}, "top": {"eV_against_the_top_on_the_structures_mesh": 0.0, "parting_Sc1–N6_Å": 4.18, "bonded": "Sc to 3 Al; N to 1 Sc"}, "after": {"eV_against_the_top_on_the_structures_mesh": -0.27, "parting_Sc1–N6_Å": 4.93, "bonded": "Sc to 3 Al; N to 1 Al and 1 Sc"}}, "at_the_top": {"bonds_to_the_slab_Å": {"Sc1–Al(s)": [2.73, 2.73, 2.73], "N6–Sc(s)": [2.11]}, "own_bonds_Å": {"C2–N6": 1.46, "N6–C7": 1.46}, "bader_charge_e": 0.23, "bader_charges_e": {"Sc1": 0.87, "C2": 0.31, "N6": -1.16, "C7": 0.32}, "work_function_eV": {"clean": 4.43, "with_it": 3.46}, "d_band_centre_of_the_bonded_atoms_when_clean_eV": 1.95, "largest_move_of_a_slab_atom_Å": 0.35, "wavenumbers_cm-1": "51i 67 82 117 120 159 190 212 227 238 317 487 906 1016 1051 1099 1104 1191 1374 1397 1402 1417 1423 1440 2835 2843 2872 2885 2950 2960", "structure_Å": "Sc1 0.00 0.00 1.88; C2 -4.42 -2.12 2.85; H3 -5.09 -2.96 3.12; H4 -4.05 -1.67 3.80; H5 -5.02 -1.36 2.33; N6 -3.29 -2.57 2.03; C7 -2.50 -3.49 2.83; H8 -3.06 -4.41 3.09; H9 -1.58 -3.80 2.30; H10 -2.19 -3.02 3.78; Al(s) -0.02 -1.81 -0.15; Al(s) -1.63 0.94 -0.10; Al(s) 1.58 0.97 -0.12; Sc(s) -2.91 -1.70 0.15"}}, "run_times": ["a search for a fragment's poses with the learned potential PET-MAD (74 atoms): 647 s on 16 vCPUs (AMD EPYC).", "a search for a step's saddles with the learned potential PET-MAD (74 atoms): 1,971 s on 16 vCPUs (AMD EPYC).", "rev-vdW-DF2 search for a saddle and its ends in our DFT code, with the learned potential PET-MAD choosing the steps, 2 runs (74 atoms): 235 to 771 s each on 16 vCPUs (AMD EPYC).", "rev-vdW-DF2 relaxation of a slab in our DFT code (64 atoms): 17 s on 16 vCPUs (AMD EPYC).", "rev-vdW-DF2 single point on a slab in our DFT code, with a search for lower electronic states, 3 runs (64 to 74 atoms): 14 to 130 s each on 16 vCPUs (AMD EPYC).", "r²SCAN+rVV10 single point on a slab in our DFT code, with a search for lower electronic states, 2 runs (64 to 74 atoms): 59 to 132 s each on 16 vCPUs (AMD EPYC).", "optB88-vdW single point on a slab in our DFT code, with a search for lower electronic states, 2 runs (64 to 74 atoms): 23 to 42 s each on 16 vCPUs (AMD EPYC).", "RPBE single point on a slab in our DFT code, with a search for lower electronic states, 2 runs (64 to 74 atoms): 12 to 18 s each on 16 vCPUs (AMD EPYC).", "searches for saddles and their ends with a learned potential, and not DFT (74 atoms): 33 s on one shared H100.", "rev-vdW-DF2 force constants of an adsorbate by finite differences in our DFT code, 2 runs (74 atoms): 210 to 222 s each on 16 vCPUs (AMD EPYC)."]}